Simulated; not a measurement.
{"formula": "MgHg4Te5", "space_group": "I-4m2", "property": "infrared spectrum", "method": {"name": "r²SCAN+rVV10, from the harmonic vibrations at Γ and the Born charges, with the response to a field in r²SCAN", "program": "dft", "known_error": "In our tests of r²SCAN on 200 measured infrared and Raman lines of 41 crystals, half of the frequencies were within 1.6% and nine in ten within 7%, soft ones worst, but no intensity was compared with a measurement."}, "notes": ["By symmetry, the optical modes are 4A1, seen in Raman spectra alone; and 5B2 + 9E, seen in both Raman and infrared spectra.", "Only a few kinds of bond are examined in naming a mode's motion, so it may also stretch others.", "The lines are at their harmonic, transverse frequencies. Stability away from Γ wasn't calculated. Intensities are areas, averaged over directions and for a mole of the formula as it's written. A relative one has the largest as 100, and is null where symmetry forbids the line. Brackets give the direction of the field that is absorbed. Only the main shares of the kinetic energy are given.", "The remaining notes are on the crystal's structure and ground state.", "With spin–orbit coupling a gap in r²SCAN+rVV10 is usually too narrow, so it needn't be nearer the real one than the gap without."], "caution": "Some of these results are doubtful; see the notes after them.", "values": {"infrared_active_lines": 14, "strongest_line_cm-1": null}, "structure": {"cell": {"a": 4.612, "c": 32.401}, "sites": [["Mg", "2a", 0, 0, 0], ["Hg", "4e", 0, 0, 0.1996], ["Hg", "4e", 0, 0, 0.401], ["Te", "2c", 0, 0.5, 0.25], ["Te", "4f", 0, 0.5, 0.0481], ["Te", "4f", 0, 0.5, 0.6493]], "relaxed_in": "r²SCAN+rVV10", "starting_structure": "a calculated one from the Materials Project"}, "ground_state": {"method": "r²SCAN+rVV10", "program": "dft", "energy_above_hull_meV_per_atom": 7, "magnetic_order": "none"}, "notes_on_the_results": {"notes": ["In r²SCAN+rVV10 the least direct gap is only 0.10 eV, under our limit of 0.3 eV, below which the response to a field may not be converged. So the spectrum's numbers are only as calculated, and none but the number of lines counts as a value.", "The Born charges, as means over directions and each element's atoms, are 2.12 for Mg, 2.89 for Hg and −2.74 for Te. A line's dipole needn't follow from the mean Born charges, since their principal values run from 1.75 to 2.86 for Mg.", "The lowest frequency is too near zero to tell whether the crystal would distort, since for such a vibration a real one under 20 cm⁻¹ can't be told from an imaginary one.", "The highest longitudinal wave lies at 274 cm⁻¹.", "Spin–orbit coupling closes the gap in r²SCAN+rVV10, so these values, which leave it out, may be far off.", "The remaining notes are on the crystal's structure and ground state.", "In r²SCAN+rVV10, a gap as narrow as this crystal's is often half the real one, or less."]}, "run_times": {"this_property": ["r²SCAN+rVV10 finite-difference Γ-point phonons with their ground state (10 atoms, 128 k-points): 1.9 min on 16 vCPUs (AMD EPYC).", "r²SCAN DFPT permittivity and Born charges with their ground state (10 atoms, 128 k-points, 968-point k-mesh for the density and further k-points of its own for the field's response): 1.8 min on 16 vCPUs (AMD EPYC).", "Together these used 59 vCPU-minutes."]}}